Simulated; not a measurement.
{"material": "amorphous SiO₂/largely crystalline HfO₂ with an oxide layer of U, at 3.6×10¹⁴ cations/cm²", "family": "thinner and thicker dipole layers between amorphous silica and largely crystalline hafnia", "design": {"dopant": "U", "codopant": null, "share": 50, "cations": 4}, "added_cations_1e14_per_cm2": {"U": 3.63}, "method": "Learned potentials made this structure. NEP89 quenched the two films, and PET-MAD relaxed them, and then, with every mass set to 25 u, melted the middle of the stack at 5000 K, held it at 3200 K for 4.5 ps, cooled it to 1400 K in 9 ps and then to 100 K, and relaxed it. r²SCAN at 500 eV (PAW, Γ point, dipole correction) then relaxed it for up to 12 steps, towards 0.12 eV/Å. Atoms tagged 0 stayed where the potentials put them, and those tagged 2 moved as one body. The undoped stacks' and crystalline oxides' values were calculated beforehand in the DFT code, with the same PAW files. A threshold shift is the vacuum step of a blank, which is the same stack with a layer of HfO₂, less this stack's. The blank's layer has as many cations as this one. What HSE06 adds to the blank is taken from a blank with eight. No cell was tested for whether bonds still join the silica to the hafnia.", "check_against_measurements": "At this dose the method failed its check. With La, Al and Y, mean shifts from the blank were 0.165 V off, where predicting no shift gives 0.166, though the three came out in the measured order. From the stack with no layer, which wasn't the check's zero, they were 0.05 V off. The measured values were interpolated or scaled from other doses, and the other elements and quantities are unchecked at this one. No measured shift was compared for U.", "limits": "There is no silicon channel, gate metal or fixed charge, and the layer was put at the interface by hand. The potentials have no explicit long-range electrostatics. PET-MAD's energies favour large dipoles more than r²SCAN's do, so it probably exaggerates differences between layers. The slab's free faces can set its gap. The melt's height is fixed by an assumed volume for each oxide, which the added thickness mostly repeats.", "note": "This is one small glass. Its step scatters from glass to glass by 0.6 to 1.2 V, depending on the layer, so only the mean of many is a prediction. A state's shares are as the DFT code divides it among the atoms, and another division would give other shares.", "zero_of_the_shifts": "The blank only adds HfO₂ to HfO₂, which should shift nothing, yet its vacuum step lies 0.21 ± 0.05 V from that of the stack with no layer, for an unknown cause. So the zero of these shifts is unsure by about that much, and those from the blank were mostly more negative than the measured ones.", "threshold_shift_of_all_cells_V": {"mean": -0.295, "standard_error": 0.068, "cells": 122, "mean_from_the_stack_with_no_layer": -0.094}, "r2SCAN": {"vacuum_step_hafnia_less_silica_eV": -1.008, "slab_gap_eV": 1.303, "highest_filled_state_shares": {"O": 0.94, "Si": 0.0, "Hf": 0.05, "U": 0.01}, "lowest_empty_state_shares": {"O": 0.09, "Si": 0.0, "Hf": 0.0, "U": 0.91}, "threshold_shift_V": -0.664, "largest_force_left_eV_per_angstrom": 0.112, "dopants": {"U": {"effective_coordination_number": 3.54, "oxygen_bond_angstrom": 1.947, "share_of_its_oxygens_on_Si": 0.2, "share_of_its_oxygens_on_Hf": 0.53}}, "Si_O_Si_bridges": 42, "oxygens_on_one_Si": 12, "O_O_bonds": 0}, "structure_from_the_learned_potentials": {"cell_angstrom": [10.5, 10.5, 29.0], "elements": "O Si O O O O O O O O O O O Si Si Si O O Si Si O O O O Si Si O Si Si O Si O Si O O O O Si O Si Si O O O Si O O O O O Si O O O O O O O Si O Si O Si O O Si Si Si Si O O O Hf O O Hf Hf O O O O O O O O O O O O Hf O O O Hf O Hf O O O O O O Hf O Hf O O Hf Hf Hf O O Hf O O O Hf Hf O O O O Hf O Hf Hf O Hf O Hf O Hf O O Hf Hf O O O Hf O O O Hf U O U O O U O O O O U O O O O O", "tags": "0110011100010000110011011111000110010011100000101001011000011110001100111112112222211121222111121121222111221121222211221121212211222112221112121111111111111111", "positions_angstrom": [[9.02, 7.674, 6.266], [7.177, 7.298, 11.712], [3.196, 7.681, 11.083], [6.569, 7.898, 8.876], [5.704, 0.952, 7.918], [8.808, 2.466, 13.805], [4.547, 9.888, 11.402], [2.588, 1.616, 10.08], [7.184, 9.766, 6.328], [5.627, 4.313, 5.7], [6.888, 3.154, 7.584], [1.894, 4.049, 11.124], [9.786, 10.264, 6.226], [10.114, 6.482, 6.604], [3.222, 9.884, 6.546], [6.782, 3.162, 5.956], [7.783, 6.355, 12.821], [5.981, 10.474, 15.111], [4.653, 4.762, 6.966], [9.652, 3.538, 6.24], [6.071, 6.457, 10.778], [0.069, 8.845, 16.208], [3.261, 10.345, 8.098], [5.866, 2.581, 9.973], [3.567, 8.808, 12.178], [1.957, 7.716, 10.02], [1.715, 9.366, 9.869], [9.232, 5.164, 16.568], [9.175, 4.836, 8.862], [6.327, 1.685, 5.466], [5.993, 0.391, 6.394], [7.007, 10.117, 10.2], [1.928, 0.522, 13.482], [0.166, 2.249, 6.099], [3.303, 5.57, 6.541], [10.273, 4.911, 12.606], [5.41, 5.811, 7.931], [2.508, 6.942, 6.958], [2.289, 9.694, 12.656], [5.801, 2.599, 11.602], [7.722, 8.822, 9.514], [2.224, 7.022, 8.55], [3.272, 8.268, 6.466], [9.987, 6.098, 8.196], [8.67, 9.215, 6.756], [1.891, 0.118, 5.925], [8.338, 7.898, 10.701], [4.352, 3.371, 7.802], [3.196, 0.904, 14.48], [10.084, 5.055, 5.794], [0.534, 0.724, 6.628], [9.941, 4.436, 10.202], [1.067, 7.062, 6.246], [1.78, 1.823, 12.537], [6.863, 3.617, 12.223], [8.748, 9.251, 8.378], [8.274, 3.358, 5.384], [9.363, 3.619, 7.824], [5.638, 2.512, 8.391], [4.19, 2.783, 11.875], [6.133, 10.081, 11.56], [4.27, 8.19, 13.482], [0.581, 5.064, 11.205], [4.597, 10.316, 5.826], [0.81, 0.624, 8.258], [6.348, 6.304, 9.131], [2.622, 2.621, 11.402], [10.134, 10.192, 15.518], [2.168, 0.381, 9.148], [7.698, 5.417, 9.126], [5.504, 5.382, 14.141], [0.94, 6.604, 10.741], [0.356, 7.821, 18.033], [3.673, 8.799, 19.913], [0.126, 5.984, 16.436], [1.994, 0.814, 23.183], [3.745, 7.984, 18.05], [0.21, 3.669, 19.945], [3.743, 7.213, 23.614], [3.742, 10.02, 23.555], [7.241, 10.022, 23.563], [7.244, 1.963, 23.613], [3.743, 4.771, 23.56], [7.406, 0.847, 19.301], [7.321, 6.179, 19.838], [2.204, 6.636, 18.365], [8.983, 4.817, 21.607], [9.416, 3.821, 17.557], [8.992, 7.539, 21.799], [8.992, 0.817, 23.185], [5.492, 10.065, 21.602], [7.236, 3.647, 19.974], [3.874, 9.209, 16.25], [5.615, 4.871, 19.564], [0.287, 8.915, 19.93], [1.993, 6.065, 23.187], [0.823, 3.189, 15.655], [8.704, 10.094, 14.604], [8.982, 10.066, 21.601], [9.677, 0.984, 16.449], [7.241, 4.773, 23.568], [5.492, 4.817, 21.606], [5.494, 0.816, 23.187], [5.634, 9.092, 18.066], [5.613, 10.49, 19.506], [3.767, 0.853, 19.705], [3.743, 1.961, 23.613], [0.244, 3.402, 22.087], [2.051, 10.415, 19.491], [1.774, 5.012, 19.518], [1.991, 4.813, 21.605], [10.45, 6.183, 19.335], [3.745, 8.651, 22.084], [1.994, 2.286, 21.796], [5.493, 7.538, 21.802], [1.99, 10.062, 21.6], [5.298, 8.568, 15.114], [8.894, 4.851, 19.464], [0.241, 10.021, 23.553], [0.244, 7.213, 23.613], [5.129, 6.608, 18.681], [7.2, 8.899, 20.037], [0.244, 8.65, 22.083], [5.937, 4.244, 17.566], [7.243, 3.406, 22.09], [8.968, 10.172, 19.502], [7.244, 7.215, 23.616], [3.744, 3.402, 22.087], [0.668, 0.256, 14.402], [0.413, 2.305, 17.542], [0.245, 1.962, 23.612], [8.992, 6.067, 23.19], [5.495, 2.289, 21.801], [5.232, 1.303, 17.632], [8.44, 4.522, 13.214], [5.494, 6.066, 23.191], [8.993, 2.29, 21.799], [0.242, 4.771, 23.558], [3.714, 4.19, 19.906], [7.066, 7.583, 18.383], [1.805, 3.939, 17.809], [1.993, 7.536, 21.798], [3.772, 6.03, 16.276], [7.243, 8.656, 22.087], [7.602, 1.265, 14.692], [0.171, 0.908, 19.084], [5.642, 4.946, 15.854], [3.895, 3.364, 15.846], [8.368, 4.847, 15.222], [2.077, 4.738, 15.86], [6.643, 8.75, 12.403], [8.282, 5.987, 17.6], [6.397, 2.658, 15.169], [6.322, 1.086, 12.244], [4.041, 1.196, 16.237], [1.966, 9.108, 17.996], [2.228, 1.272, 17.332], [8.869, 8.646, 18.157], [2.214, 5.29, 14.139], [6.276, 7.223, 16.196]]}, "structure_after_r2SCAN": {"cell_angstrom": [10.5, 10.5, 29.0], "elements": "O Si O O O O O O O O O O O Si Si Si O O Si Si O O O O Si Si O Si Si O Si O Si O O O O Si O Si Si O O O Si O O O O O Si O O O O O O O Si O Si O Si O O Si Si Si Si O O O Hf O O Hf Hf O O O O O O O O O O O O Hf O O O Hf O Hf O O O O O O Hf O Hf O O Hf Hf Hf O O Hf O O O Hf Hf O O O O Hf O Hf Hf O Hf O Hf O Hf O O Hf Hf O O O Hf O O O Hf U O U O O U O O O O U O O O O O", "tags": "0110011100010000110011011111000110010011100000101001011000011110001100111112112222211121222111121121222111221121222211221121212211222112221112121111111111111111", "positions_angstrom": [[9.02, 7.674, 6.266], [7.132, 7.314, 11.704], [3.192, 7.664, 11.043], [6.569, 7.898, 8.876], [5.704, 0.952, 7.918], [8.664, 2.45, 13.759], [4.496, 9.904, 11.361], [2.593, 1.637, 10.047], [7.184, 9.766, 6.328], [5.627, 4.313, 5.7], [6.888, 3.154, 7.584], [1.86, 4.058, 11.129], [9.786, 10.264, 6.226], [10.114, 6.482, 6.604], [3.222, 9.884, 6.546], [6.782, 3.162, 5.956], [7.721, 6.375, 12.825], [5.866, 10.483, 15.112], [4.653, 4.762, 6.966], [9.652, 3.538, 6.24], [6.048, 6.454, 10.766], [-0.162, 8.84, 16.082], [3.261, 10.345, 8.098], [5.829, 2.568, 9.974], [3.517, 8.811, 12.125], [1.936, 7.712, 10.008], [1.705, 9.365, 9.856], [9.022, 5.19, 16.495], [9.175, 4.836, 8.862], [6.327, 1.685, 5.466], [5.993, 0.391, 6.394], [6.986, 10.129, 10.19], [1.834, 0.492, 13.39], [0.166, 2.249, 6.099], [3.303, 5.57, 6.541], [10.203, 4.93, 12.595], [5.41, 5.811, 7.931], [2.508, 6.942, 6.958], [2.208, 9.661, 12.576], [5.737, 2.598, 11.595], [7.713, 8.832, 9.515], [2.224, 7.022, 8.55], [3.272, 8.268, 6.466], [9.987, 6.098, 8.196], [8.67, 9.215, 6.756], [1.891, 0.118, 5.925], [8.312, 7.91, 10.714], [4.352, 3.371, 7.802], [3.118, 0.878, 14.354], [10.084, 5.055, 5.794], [0.534, 0.724, 6.628], [9.929, 4.431, 10.204], [1.067, 7.062, 6.246], [1.68, 1.794, 12.45], [6.791, 3.631, 12.197], [8.748, 9.251, 8.378], [8.274, 3.358, 5.384], [9.363, 3.619, 7.824], [5.638, 2.512, 8.391], [4.133, 2.772, 11.885], [6.085, 10.084, 11.53], [4.202, 8.202, 13.437], [0.552, 5.075, 11.214], [4.597, 10.316, 5.826], [0.81, 0.624, 8.258], [6.348, 6.304, 9.131], [2.574, 2.621, 11.38], [9.961, 10.173, 15.344], [2.168, 0.381, 9.148], [7.698, 5.417, 9.126], [5.351, 5.341, 14.025], [0.914, 6.611, 10.739], [0.112, 7.866, 17.931], [3.413, 8.868, 19.829], [-0.088, 6.002, 16.319], [1.736, 0.935, 23.093], [3.496, 8.052, 17.988], [-0.046, 3.769, 19.876], [3.485, 7.334, 23.524], [3.485, 10.141, 23.465], [6.984, 10.143, 23.473], [6.987, 2.084, 23.523], [3.486, 4.892, 23.47], [7.179, 0.917, 19.14], [7.078, 6.257, 19.741], [1.985, 6.648, 18.201], [8.726, 4.938, 21.517], [9.201, 3.84, 17.464], [8.734, 7.66, 21.709], [8.735, 0.938, 23.095], [5.234, 10.186, 21.511], [6.991, 3.736, 19.879], [3.661, 9.222, 16.161], [5.363, 4.951, 19.478], [0.036, 8.999, 19.833], [1.736, 6.186, 23.097], [0.599, 3.255, 15.494], [8.562, 10.081, 14.384], [8.724, 10.187, 21.511], [9.449, 0.98, 16.235], [6.983, 4.894, 23.478], [5.234, 4.938, 21.516], [5.237, 0.936, 23.097], [5.404, 9.158, 17.952], [5.395, 10.554, 19.397], [3.516, 0.894, 19.471], [3.485, 2.082, 23.523], [-0.014, 3.522, 21.997], [1.791, 10.455, 19.407], [1.524, 5.058, 19.413], [1.733, 4.934, 21.515], [10.225, 6.249, 19.228], [3.487, 8.772, 21.994], [1.736, 2.407, 21.705], [5.236, 7.659, 21.712], [1.733, 10.182, 21.51], [5.144, 8.589, 15.1], [8.657, 4.907, 19.381], [-0.017, 10.142, 23.463], [-0.014, 7.334, 23.523], [4.88, 6.686, 18.607], [6.955, 8.995, 19.933], [-0.014, 8.771, 21.993], [5.724, 4.318, 17.48], [6.986, 3.527, 22.0], [8.722, 10.236, 19.404], [6.987, 7.336, 23.525], [3.486, 3.523, 21.997], [0.562, 0.225, 14.294], [0.187, 2.334, 17.342], [-0.013, 2.083, 23.522], [8.734, 6.188, 23.1], [5.238, 2.41, 21.711], [5.084, 1.419, 17.512], [8.36, 4.54, 13.167], [5.237, 6.187, 23.101], [8.736, 2.411, 21.709], [-0.016, 4.892, 23.468], [3.462, 4.263, 19.808], [6.841, 7.631, 18.288], [1.552, 3.937, 17.71], [1.736, 7.656, 21.707], [3.635, 6.0, 16.138], [6.985, 8.776, 21.997], [7.461, 1.244, 14.61], [-0.054, 0.969, 18.907], [5.476, 4.948, 15.746], [3.713, 3.349, 15.774], [8.15, 4.84, 15.159], [1.881, 4.776, 15.777], [6.576, 8.757, 12.378], [8.086, 6.028, 17.521], [6.242, 2.624, 15.081], [6.263, 1.085, 12.242], [3.867, 1.231, 16.156], [1.71, 9.154, 17.902], [2.014, 1.304, 17.068], [8.632, 8.712, 18.055], [2.077, 5.247, 14.049], [6.112, 7.223, 16.138]]}, "run_times": ["melt and quench of 2 cells with the learned potential PET-MAD, 64 runs (160 atoms): 1,976 to 4,891 s each on 4 vCPUs (AMD EPYC, Intel Xeon).", "r²SCAN relaxation, 128 runs (160 atoms): 357 to 4,882 s each on 16 vCPUs (AMD EPYC, Intel Xeon).", "HSE06 single point, 4 runs (160 atoms): 571 to 777 s each on 16 vCPUs (AMD EPYC)."]}